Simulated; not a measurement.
{"material": "amorphous Sc₀.₆Y₀.₄O₁.₅ on GaN", "family": "amorphous insulators on GaN and silicon carbide", "design": {"channel": "GaN", "host": "Sc", "guest": "Y", "share": 0.4, "nitrogen": 0}, "what": "one periodic stack of amorphous Sc₀.₆Y₀.₄O₁.₅ and GaN(0001), with two interfaces", "formula": "Ga120Sc25Y17H18N120O72", "method": "Quenched from the melt with the learned potential PET-MAD, and partly relaxed in r²SCAN with the channel's inner planes held. The barriers use this stack's line-up, HSE06 edges for the channel, and dielectric-dependent PBE0 edges for the vibrating glass. The channel is two mirrored halves, whose backs are capped with hydrogen and face each other across a gap.", "check_against_measurements": {"summary": "Barriers for holes were compared with 18 photoemission values from three groups, mostly of simple oxides on GaN. A change of insulator within one group's values was 0.63 eV off, against 1.03 eV for predicting no change, but among the metal oxides alone it was hardly better than predicting no change. Barriers for electrons failed the same check (1.6 eV off, no better than no change), and oxynitrides, the interface's own dipole and the other properties are unchecked.", "properties": {"barrier for holes": {"bar": "missed, with an error in a change of 0.63 eV, where 0.5 was allowed and predicting no change gives 1.03", "least_change_taken_as_resolved": "0.65 eV"}}, "failed": {"barrier for electrons": "an error in a change of 1.63 eV, against a bar of 0.50 and 1.60 for predicting no change"}}, "known_limit": "Against 12 measured cases on GaN and SiC, ten of this method's conduction edges were within about 0.8 eV, as often high as low. MgO's was about 3 eV too low, and that of an oxide of Al and Ti 1.5 eV too high. So a change in the barrier for electrons between insulators was no better than predicting none.", "caveats": ["By our own rule, a cell is partly crystallised if its cations' strongest Bragg peak is over half a perfect crystal's. Glassy ones have 0.15 to 0.4 of it, and some lie between.", "The hybrid's gaps of these glasses can miss those of real films by about 2 eV either way. Silica's is 9.9 eV against a measured 8.9 (Afanas'ev and Stesmans, 2000), and MgO's barriers on GaN are 2.3 eV for holes and 0.1 for electrons, against a measured 1.2 and 2.8 (Supardan and colleagues, 2019)."], "quench_ps": 13.8, "partly_crystallised": false, "strongest_bragg_peak_of_the_cations": 0.234, "barriers_ev": {"electrons": 1.724, "holes": 0.931}, "r2scan_gap_at_one_k_point_ev": 2.338, "largest_force_left_ev_angstrom": 0.11, "structure_from_learned_potential": {"lattice_angstrom": [[9.567, 5.524, 0.0], [-9.567, 5.524, 0.0], [0.0, 0.0, 45.181]], "sites_fractional": [["Ga", 0.0022, 0.4983, 0.6212], ["Ga", 0.1696, 0.8308, 0.621], ["Ga", 0.0024, 0.9979, 0.6212], ["Ga", 0.1753, 0.331, 0.6202], ["Ga", 0.3373, 0.6702, 0.6217], ["Ga", 0.3348, 0.1642, 0.6195], ["Ga", 0.503, 0.501, 0.6126], ["Ga", 0.6708, 0.8355, 0.6203], ["Ga", 0.5038, 0.9977, 0.6207], ["Ga", 0.6737, 0.3321, 0.622], ["Ga", 0.8411, 0.6653, 0.6217], ["Ga", 0.8373, 0.1672, 0.6223], ["N", 0.1683, 0.6644, 0.6067], ["N", 0.3369, 0.998, 0.6067], ["N", 0.1692, 0.1637, 0.6059], ["N", 0.3375, 0.5039, 0.6056], ["N", 0.5032, 0.8322, 0.6063], ["N", 0.5046, 0.3333, 0.6071], ["N", 0.6729, 0.6675, 0.6072], ["N", 0.838, 0.0019, 0.6067], ["N", 0.6696, 0.1649, 0.6066], ["N", 0.8359, 0.4978, 0.6067], ["N", 0.0037, 0.8317, 0.6063], ["N", 0.0063, 0.3325, 0.6078], ["Ga", 0.1665, 0.6664, 0.5637], ["Ga", 0.3335, 0.9988, 0.5635], ["Ga", 0.1663, 0.1658, 0.5632], ["Ga", 0.3319, 0.5009, 0.5624], ["Ga", 0.5001, 0.8331, 0.5635], ["Ga", 0.5009, 0.3314, 0.5627], ["Ga", 0.6699, 0.6691, 0.5628], ["Ga", 0.8346, 0.0013, 0.5638], ["Ga", 0.6673, 0.1661, 0.5637], ["Ga", 0.8338, 0.4998, 0.5637], ["Ga", 0.0009, 0.8334, 0.5636], ["Ga", 0.0001, 0.333, 0.5641], ["N", 0.0, 0.5, 0.5493], ["N", 0.1667, 0.8333, 0.5493], ["N", 0.0, 0.0, 0.5493], ["N", 0.1667, 0.3333, 0.5493], ["N", 0.3333, 0.6667, 0.5493], ["N", 0.3333, 0.1667, 0.5493], ["N", 0.5, 0.5, 0.5493], ["N", 0.6667, 0.8333, 0.5493], ["N", 0.5, 0.0, 0.5493], ["N", 0.6667, 0.3333, 0.5493], ["N", 0.8333, 0.6667, 0.5493], ["N", 0.8333, 0.1667, 0.5493], ["Ga", 0.0, 0.5, 0.506], ["Ga", 0.1667, 0.8333, 0.506], ["Ga", 0.0, 0.0, 0.506], ["Ga", 0.1667, 0.3333, 0.506], ["Ga", 0.3333, 0.6667, 0.506], ["Ga", 0.3333, 0.1667, 0.506], ["Ga", 0.5, 0.5, 0.506], ["Ga", 0.6667, 0.8333, 0.506], ["Ga", 0.5, 0.0, 0.506], ["Ga", 0.6667, 0.3333, 0.506], ["Ga", 0.8333, 0.6667, 0.506], ["Ga", 0.8333, 0.1667, 0.506], ["N", 0.1667, 0.6667, 0.4919], ["N", 0.3333, 1.0, 0.4919], ["N", 0.1667, 0.1667, 0.4919], ["N", 0.3333, 0.5, 0.4919], ["N", 0.5, 0.8333, 0.4919], ["N", 0.5, 0.3333, 0.4919], ["N", 0.6667, 0.6667, 0.4919], ["N", 0.8333, 1.0, 0.4919], ["N", 0.6667, 0.1667, 0.4919], ["N", 0.8333, 0.5, 0.4919], ["N", 0.0, 0.8333, 0.4919], ["N", 1.0, 0.3333, 0.4919], ["Ga", 0.1667, 0.6667, 0.4485], ["Ga", 0.3333, 1.0, 0.4485], ["Ga", 0.1667, 0.1667, 0.4485], ["Ga", 0.3333, 0.5, 0.4485], ["Ga", 0.5, 0.8333, 0.4485], ["Ga", 0.5, 0.3333, 0.4485], ["Ga", 0.6667, 0.6667, 0.4485], ["Ga", 0.8333, 1.0, 0.4485], ["Ga", 0.6667, 0.1667, 0.4485], ["Ga", 0.8333, 0.5, 0.4485], ["Ga", 0.0, 0.8333, 0.4485], ["Ga", 1.0, 0.3333, 0.4485], ["N", 0.0, 0.5, 0.4344], ["N", 0.1667, 0.8333, 0.4344], ["N", 0.0, 0.0, 0.4344], ["N", 0.1667, 0.3333, 0.4344], ["N", 0.3333, 0.6667, 0.4344], ["N", 0.3333, 0.1667, 0.4344], ["N", 0.5, 0.5, 0.4344], ["N", 0.6667, 0.8333, 0.4344], ["N", 0.5, 0.0, 0.4344], ["N", 0.6667, 0.3333, 0.4344], ["N", 0.8333, 0.6667, 0.4344], ["N", 0.8333, 0.1667, 0.4344], ["Ga", 0.0, 0.5, 0.3911], ["Ga", 0.1667, 0.8333, 0.3911], ["Ga", 0.0, 0.0, 0.3911], ["Ga", 0.1667, 0.3333, 0.3911], ["Ga", 0.3333, 0.6667, 0.3911], ["Ga", 0.3333, 0.1667, 0.3911], ["Ga", 0.5, 0.5, 0.3911], ["Ga", 0.6667, 0.8333, 0.3911], ["Ga", 0.5, 0.0, 0.3911], ["Ga", 0.6667, 0.3333, 0.3911], ["Ga", 0.8333, 0.6667, 0.3911], ["Ga", 0.8333, 0.1667, 0.3911], ["N", 0.1667, 0.6667, 0.3769], ["N", 0.3333, 1.0, 0.3769], ["N", 0.1667, 0.1667, 0.3769], ["N", 0.3333, 0.5, 0.3769], ["N", 0.5, 0.8333, 0.3769], ["N", 0.5, 0.3333, 0.3769], ["N", 0.6667, 0.6667, 0.3769], ["N", 0.8333, 1.0, 0.3769], ["N", 0.6667, 0.1667, 0.3769], ["N", 0.8333, 0.5, 0.3769], ["N", 0.0, 0.8333, 0.3769], ["N", 1.0, 0.3333, 0.3769], ["H", 0.3333, 1.0, 0.3543], ["H", 0.1667, 0.1667, 0.3543], ["H", 0.3333, 0.5, 0.3543], ["H", 0.5, 0.8333, 0.3543], ["H", 0.6667, 0.6667, 0.3543], ["H", 0.6667, 0.1667, 0.3543], ["H", 0.8333, 0.5, 0.3543], ["H", 0.0, 0.8333, 0.3543], ["H", 1.0, 0.3333, 0.3543], ["Ga", 0.9998, 0.5037, 0.0002], ["Ga", 0.1635, 0.8345, 0.9979], ["Ga", 0.9929, 0.9957, 0.9978], ["Ga", 0.1633, 0.331, 0.9986], ["Ga", 0.3293, 0.6671, 0.0002], ["Ga", 0.3362, 0.1684, 0.9976], ["Ga", 0.4964, 0.5012, 0.0023], ["Ga", 0.6628, 0.8329, 0.9992], ["Ga", 0.4992, 0.0021, 0.0009], ["Ga", 0.667, 0.3329, 0.0086], ["Ga", 0.8311, 0.6677, 0.9977], ["Ga", 0.8281, 0.1713, 1.0], ["N", 0.1651, 0.67, 0.0143], ["N", 0.3302, 0.0013, 0.0134], ["N", 0.1648, 0.1635, 0.0122], ["N", 0.3265, 0.4981, 0.0145], ["N", 0.4984, 0.8339, 0.0143], ["N", 0.4988, 0.3333, 0.0146], ["N", 0.6664, 0.6678, 0.0143], ["N", 0.8296, 0.0026, 0.0127], ["N", 0.6625, 0.1654, 0.0169], ["N", 0.832, 0.5028, 0.0144], ["N", 0.9969, 0.8328, 0.0134], ["N", 0.9993, 0.3353, 0.014], ["Ga", 0.1671, 0.668, 0.0572], ["Ga", 0.3323, 0.9999, 0.0567], ["Ga", 0.1662, 0.1659, 0.0562], ["Ga", 0.3312, 0.4996, 0.0575], ["Ga", 0.5001, 0.8331, 0.0573], ["Ga", 0.4976, 0.3326, 0.0585], ["Ga", 0.6677, 0.6676, 0.0573], ["Ga", 0.8332, 0.0001, 0.0566], ["Ga", 0.6663, 0.1646, 0.0593], ["Ga", 0.8355, 0.5029, 0.0582], ["Ga", 0.0003, 0.8337, 0.0566], ["Ga", 0.0005, 0.3337, 0.0571], ["N", 0.0, 0.5, 0.0716], ["N", 0.1667, 0.8333, 0.0716], ["N", 0.0, 0.0, 0.0716], ["N", 0.1667, 0.3333, 0.0716], ["N", 0.3333, 0.6667, 0.0716], ["N", 0.3333, 0.1667, 0.0716], ["N", 0.5, 0.5, 0.0716], ["N", 0.6667, 0.8333, 0.0716], ["N", 0.5, 0.0, 0.0716], ["N", 0.6667, 0.3333, 0.0716], ["N", 0.8333, 0.6667, 0.0716], ["N", 0.8333, 0.1667, 0.0716], ["Ga", 0.0, 0.5, 0.115], ["Ga", 0.1667, 0.8333, 0.115], ["Ga", 0.0, 0.0, 0.115], ["Ga", 0.1667, 0.3333, 0.115], ["Ga", 0.3333, 0.6667, 0.115], ["Ga", 0.3333, 0.1667, 0.115], ["Ga", 0.5, 0.5, 0.115], ["Ga", 0.6667, 0.8333, 0.115], ["Ga", 0.5, 0.0, 0.115], ["Ga", 0.6667, 0.3333, 0.115], ["Ga", 0.8333, 0.6667, 0.115], ["Ga", 0.8333, 0.1667, 0.115], ["N", 0.1667, 0.6667, 0.1291], ["N", 0.3333, 1.0, 0.1291], ["N", 0.1667, 0.1667, 0.1291], ["N", 0.3333, 0.5, 0.1291], ["N", 0.5, 0.8333, 0.1291], ["N", 0.5, 0.3333, 0.1291], ["N", 0.6667, 0.6667, 0.1291], ["N", 0.8333, 1.0, 0.1291], ["N", 0.6667, 0.1667, 0.1291], ["N", 0.8333, 0.5, 0.1291], ["N", 0.0, 0.8333, 0.1291], ["N", 1.0, 0.3333, 0.1291], ["Ga", 0.1667, 0.6667, 0.1724], ["Ga", 0.3333, 1.0, 0.1724], ["Ga", 0.1667, 0.1667, 0.1724], ["Ga", 0.3333, 0.5, 0.1724], ["Ga", 0.5, 0.8333, 0.1724], ["Ga", 0.5, 0.3333, 0.1724], ["Ga", 0.6667, 0.6667, 0.1724], ["Ga", 0.8333, 1.0, 0.1724], ["Ga", 0.6667, 0.1667, 0.1724], ["Ga", 0.8333, 0.5, 0.1724], ["Ga", 0.0, 0.8333, 0.1724], ["Ga", 1.0, 0.3333, 0.1724], ["N", 0.0, 0.5, 0.1866], ["N", 0.1667, 0.8333, 0.1866], ["N", 0.0, 0.0, 0.1866], ["N", 0.1667, 0.3333, 0.1866], ["N", 0.3333, 0.6667, 0.1866], ["N", 0.3333, 0.1667, 0.1866], ["N", 0.5, 0.5, 0.1866], ["N", 0.6667, 0.8333, 0.1866], ["N", 0.5, 0.0, 0.1866], ["N", 0.6667, 0.3333, 0.1866], ["N", 0.8333, 0.6667, 0.1866], ["N", 0.8333, 0.1667, 0.1866], ["Ga", 0.0, 0.5, 0.2299], ["Ga", 0.1667, 0.8333, 0.2299], ["Ga", 0.0, 0.0, 0.2299], ["Ga", 0.1667, 0.3333, 0.2299], ["Ga", 0.3333, 0.6667, 0.2299], ["Ga", 0.3333, 0.1667, 0.2299], ["Ga", 0.5, 0.5, 0.2299], ["Ga", 0.6667, 0.8333, 0.2299], ["Ga", 0.5, 0.0, 0.2299], ["Ga", 0.6667, 0.3333, 0.2299], ["Ga", 0.8333, 0.6667, 0.2299], ["Ga", 0.8333, 0.1667, 0.2299], ["N", 0.1667, 0.6667, 0.2441], ["N", 0.3333, 1.0, 0.2441], ["N", 0.1667, 0.1667, 0.2441], ["N", 0.3333, 0.5, 0.2441], ["N", 0.5, 0.8333, 0.2441], ["N", 0.5, 0.3333, 0.2441], ["N", 0.6667, 0.6667, 0.2441], ["N", 0.8333, 1.0, 0.2441], ["N", 0.6667, 0.1667, 0.2441], ["N", 0.8333, 0.5, 0.2441], ["N", 0.0, 0.8333, 0.2441], ["N", 1.0, 0.3333, 0.2441], ["H", 0.3333, 1.0, 0.2667], ["H", 0.1667, 0.1667, 0.2667], ["H", 0.3333, 0.5, 0.2667], ["H", 0.5, 0.8333, 0.2667], ["H", 0.6667, 0.6667, 0.2667], ["H", 0.6667, 0.1667, 0.2667], ["H", 0.8333, 0.5, 0.2667], ["H", 0.0, 0.8333, 0.2667], ["H", 1.0, 0.3333, 0.2667], ["O", 0.5018, 0.3041, 0.7095], ["Y", 0.5719, 0.7204, 0.8114], ["Sc", 0.1514, 0.9811, 0.7509], ["O", 0.7826, 0.9328, 0.9002], ["Y", 0.163, 0.1438, 0.9351], ["O", 0.3429, 0.1951, 0.769], ["O", 0.6646, 0.4257, 0.7672], ["Sc", 0.8043, 0.6483, 0.8562], ["O", 0.8816, 0.5174, 0.718], ["O", 0.3343, 0.1326, 0.85], ["Y", 0.6115, 0.9352, 0.8752], ["O", 0.3277, 0.4553, 0.7166], ["O", 0.1112, 0.4303, 0.8405], ["O", 0.2326, 0.3503, 0.6588], ["Sc", 0.3527, 0.8499, 0.799], ["O", 0.1744, 0.6556, 0.7133], ["O", 0.5778, 0.2548, 0.8112], ["O", 0.3533, 0.6893, 0.7821], ["O", 0.1359, 0.3028, 0.9577], ["Sc", 0.0465, 0.5123, 0.7458], ["Sc", 0.0098, 0.6647, 0.6876], ["O", 0.5067, 0.8384, 0.7159], ["O", 0.0375, 0.4973, 0.8975], ["O", 0.2359, 0.3004, 0.8111], ["Sc", 0.6307, 0.9831, 0.7474], ["O", 0.3411, 0.9987, 0.71], ["Sc", 0.0121, 0.7564, 0.801], ["O", 0.8402, 0.6746, 0.9572], ["O", 0.5043, 0.0125, 0.9014], ["Sc", 0.6808, 0.9976, 0.6844], ["O", 0.9048, 0.7601, 0.8964], ["Y", 0.2262, 0.2968, 0.7537], ["O", 0.9891, 0.8427, 0.8408], ["O", 0.6959, 0.6649, 0.7239], ["Sc", 0.5084, 0.1596, 0.684], ["O", 0.6032, 0.3033, 0.9131], ["Sc", 0.4961, 0.5712, 0.8746], ["O", 0.3552, 0.1981, 0.9566], ["O", 0.7905, 0.0727, 0.7799], ["Y", 0.2231, 0.6287, 0.8695], ["O", 0.3444, 0.161, 0.6603], ["O", 0.3313, 0.3519, 0.9013], ["O", 0.786, 0.4523, 0.8544], ["Sc", 0.8356, 0.3294, 0.6912], ["O", 0.9762, 0.9794, 0.9564], ["Sc", 0.7752, 0.4362, 0.8059], ["O", 0.3871, 0.604, 0.8415], ["Y", 0.8968, 0.3282, 0.8631], ["O", 0.7923, 0.6281, 0.812], ["Y", 0.3559, 0.858, 0.9338], ["Y", 0.9877, 0.3494, 0.936], ["Sc", 0.4395, 0.3373, 0.8048], ["O", 0.0015, 0.36, 0.7158], ["O", 0.9374, 0.8164, 0.7665], ["O", 0.9968, 0.4921, 0.6626], ["Y", 0.1896, 0.9201, 0.8643], ["O", 0.9552, 0.5724, 0.7779], ["O", 0.3296, 0.6735, 0.662], ["Sc", 0.6512, 0.1615, 0.93], ["O", 0.4998, 0.4234, 0.8475], ["O", 0.9965, 0.5191, 0.9601], ["Sc", 0.8547, 0.9412, 0.759], ["O", 0.4757, 0.4936, 0.9625], ["O", 0.7944, 0.9727, 0.7187], ["O", 0.1986, 0.7863, 0.8977], ["O", 0.1122, 0.0561, 0.8893], ["O", 0.1772, 0.8271, 0.6624], ["Sc", 0.3424, 0.3087, 0.6906], ["Sc", 0.1724, 0.9955, 0.6843], ["O", 0.6593, 0.1497, 0.7147], ["Y", 0.1789, 0.4812, 0.6856], ["O", 0.1986, 0.1513, 0.7145], ["O", 0.8578, 0.6683, 0.662], ["O", 0.0111, 0.9846, 0.6611], ["Y", 0.9902, 0.2173, 0.8031], ["O", 0.6537, 0.809, 0.9582], ["Sc", 0.6579, 0.1126, 0.8104], ["O", 0.1687, 0.835, 0.9571], ["Sc", 0.3429, 0.8265, 0.692], ["O", 0.9724, 0.1282, 0.8478], ["Sc", 0.4878, 0.6534, 0.9391], ["O", 0.6846, 0.8469, 0.6606], ["O", 0.0507, 0.0932, 0.7678], ["Sc", 0.919, 0.9496, 0.8707], ["O", 0.4302, 0.71, 0.898], ["Y", 0.5297, 0.2169, 0.7508], ["O", 0.6745, 0.1424, 0.854], ["O", 0.827, 0.17, 0.6632], ["Sc", 0.8118, 0.8153, 0.9326], ["Sc", 0.259, 0.5039, 0.8064], ["O", 0.6446, 0.8144, 0.7682], ["O", 0.341, 0.6798, 0.9594], ["Sc", 0.4909, 0.3817, 0.9297], ["Y", 0.8297, 0.8193, 0.6893], ["O", 0.5057, 0.9875, 0.6622], ["O", 0.5998, 0.5888, 0.9116], ["O", 0.8238, 0.2156, 0.9048], ["O", 0.2006, 0.8809, 0.7796], ["Y", 0.4988, 0.646, 0.7392], ["O", 0.5409, 0.8991, 0.8252], ["O", 0.8473, 0.299, 0.8113], ["O", 0.8025, 0.2174, 0.9627], ["O", 0.5127, 0.0245, 0.961], ["Y", 0.0046, 0.6697, 0.9278], ["Y", 0.5579, 0.2546, 0.8641], ["O", 0.6781, 0.7396, 0.8545], ["O", 0.0304, 0.8432, 0.7117], ["O", 0.1165, 0.4054, 0.7726], ["O", 0.2096, 0.7686, 0.8337], ["Y", 0.2209, 0.2465, 0.8594], ["Sc", 0.8059, 0.6012, 0.7484], ["O", 0.442, 0.5049, 0.7819], ["O", 0.6761, 0.3136, 0.662], ["O", 0.5149, 0.0256, 0.7741]]}, "structure_after_r2scan": {"lattice_angstrom": [[9.567, 5.524, 0.0], [-9.567, 5.524, 0.0], [0.0, 0.0, 45.181]], "sites_fractional": [["Ga", 0.0024, 0.4974, 0.6216], ["Ga", 0.1694, 0.83, 0.6213], ["Ga", 0.0028, 0.9972, 0.6217], ["Ga", 0.1758, 0.3303, 0.6208], ["Ga", 0.3371, 0.669, 0.622], ["Ga", 0.335, 0.1637, 0.6203], ["Ga", 0.5027, 0.5002, 0.6134], ["Ga", 0.6708, 0.835, 0.6208], ["Ga", 0.5042, 0.9974, 0.6213], ["Ga", 0.6736, 0.3311, 0.6227], ["Ga", 0.841, 0.6646, 0.6221], ["Ga", 0.8373, 0.1666, 0.6227], ["N", 0.1683, 0.6638, 0.6069], ["N", 0.3371, 0.9977, 0.607], ["N", 0.1698, 0.1632, 0.6063], ["N", 0.3372, 0.5029, 0.6058], ["N", 0.5034, 0.8318, 0.6066], ["N", 0.5046, 0.3325, 0.6074], ["N", 0.673, 0.667, 0.6074], ["N", 0.8383, 0.0014, 0.607], ["N", 0.6699, 0.1645, 0.6069], ["N", 0.8359, 0.497, 0.6071], ["N", 0.0038, 0.8312, 0.6065], ["N", 0.0067, 0.3319, 0.6081], ["Ga", 0.1664, 0.6663, 0.5639], ["Ga", 0.3337, 0.9988, 0.5638], ["Ga", 0.1663, 0.1657, 0.5635], ["Ga", 0.3319, 0.5008, 0.5627], ["Ga", 0.5001, 0.8333, 0.5637], ["Ga", 0.5009, 0.3312, 0.5631], ["Ga", 0.6698, 0.669, 0.5631], ["Ga", 0.8347, 0.0014, 0.5641], ["Ga", 0.6672, 0.166, 0.5641], ["Ga", 0.8338, 0.4996, 0.564], ["Ga", 0.0009, 0.8334, 0.5639], ["Ga", 0.0002, 0.3329, 0.5644], ["N", 0.0, 0.5, 0.5493], ["N", 0.1667, 0.8333, 0.5493], ["N", 0.0, 0.0, 0.5493], ["N", 0.1667, 0.3333, 0.5493], ["N", 0.3333, 0.6667, 0.5493], ["N", 0.3333, 0.1667, 0.5493], ["N", 0.5, 0.5, 0.5493], ["N", 0.6667, 0.8333, 0.5493], ["N", 0.5, 0.0, 0.5493], ["N", 0.6667, 0.3333, 0.5493], ["N", 0.8333, 0.6667, 0.5493], ["N", 0.8333, 0.1667, 0.5493], ["Ga", 0.0, 0.5, 0.506], ["Ga", 0.1667, 0.8333, 0.506], ["Ga", 0.0, 0.0, 0.506], ["Ga", 0.1667, 0.3333, 0.506], ["Ga", 0.3333, 0.6667, 0.506], ["Ga", 0.3333, 0.1667, 0.506], ["Ga", 0.5, 0.5, 0.506], ["Ga", 0.6667, 0.8333, 0.506], ["Ga", 0.5, 0.0, 0.506], ["Ga", 0.6667, 0.3333, 0.506], ["Ga", 0.8333, 0.6667, 0.506], ["Ga", 0.8333, 0.1667, 0.506], ["N", 0.1667, 0.6667, 0.4919], ["N", 0.3333, 1.0, 0.4919], ["N", 0.1667, 0.1667, 0.4919], ["N", 0.3333, 0.5, 0.4919], ["N", 0.5, 0.8333, 0.4919], ["N", 0.5, 0.3333, 0.4919], ["N", 0.6667, 0.6667, 0.4919], ["N", 0.8333, 1.0, 0.4919], ["N", 0.6667, 0.1667, 0.4919], ["N", 0.8333, 0.5, 0.4919], ["N", 0.0, 0.8333, 0.4919], ["N", 1.0, 0.3333, 0.4919], ["Ga", 0.1667, 0.6667, 0.4485], ["Ga", 0.3333, 1.0, 0.4485], ["Ga", 0.1667, 0.1667, 0.4485], ["Ga", 0.3333, 0.5, 0.4485], ["Ga", 0.5, 0.8333, 0.4485], ["Ga", 0.5, 0.3333, 0.4485], ["Ga", 0.6667, 0.6667, 0.4485], ["Ga", 0.8333, 1.0, 0.4485], ["Ga", 0.6667, 0.1667, 0.4485], ["Ga", 0.8333, 0.5, 0.4485], ["Ga", 0.0, 0.8333, 0.4485], ["Ga", 1.0, 0.3333, 0.4485], ["N", 0.0, 0.5, 0.4344], ["N", 0.1667, 0.8333, 0.4344], ["N", 0.0, 0.0, 0.4344], ["N", 0.1667, 0.3333, 0.4344], ["N", 0.3333, 0.6667, 0.4344], ["N", 0.3333, 0.1667, 0.4344], ["N", 0.5, 0.5, 0.4344], ["N", 0.6667, 0.8333, 0.4344], ["N", 0.5, 0.0, 0.4344], ["N", 0.6667, 0.3333, 0.4344], ["N", 0.8333, 0.6667, 0.4344], ["N", 0.8333, 0.1667, 0.4344], ["Ga", 0.0, 0.5, 0.3911], ["Ga", 0.1667, 0.8333, 0.3911], ["Ga", 0.0, 0.0, 0.3911], ["Ga", 0.1667, 0.3333, 0.3911], ["Ga", 0.3333, 0.6667, 0.3911], ["Ga", 0.3333, 0.1667, 0.3911], ["Ga", 0.5, 0.5, 0.3911], ["Ga", 0.6667, 0.8333, 0.3911], ["Ga", 0.5, 0.0, 0.3911], ["Ga", 0.6667, 0.3333, 0.3911], ["Ga", 0.8333, 0.6667, 0.3911], ["Ga", 0.8333, 0.1667, 0.3911], ["N", 0.1667, 0.6667, 0.3769], ["N", 0.3333, 1.0, 0.3769], ["N", 0.1667, 0.1667, 0.3769], ["N", 0.3333, 0.5, 0.3769], ["N", 0.5, 0.8333, 0.3769], ["N", 0.5, 0.3333, 0.3769], ["N", 0.6667, 0.6667, 0.3769], ["N", 0.8333, 1.0, 0.3769], ["N", 0.6667, 0.1667, 0.3769], ["N", 0.8333, 0.5, 0.3769], ["N", 0.0, 0.8333, 0.3769], ["N", 1.0, 0.3333, 0.3769], ["H", 0.3333, 1.0, 0.3543], ["H", 0.1667, 0.1667, 0.3543], ["H", 0.3333, 0.5, 0.3543], ["H", 0.5, 0.8333, 0.3543], ["H", 0.6667, 0.6667, 0.3543], ["H", 0.6667, 0.1667, 0.3543], ["H", 0.8333, 0.5, 0.3543], ["H", 0.0, 0.8333, 0.3543], ["H", 1.0, 0.3333, 0.3543], ["Ga", 0.9994, 0.5066, 0.0001], ["Ga", 0.1621, 0.8365, 0.9977], ["Ga", 0.9878, 0.9933, 0.9989], ["Ga", 0.1607, 0.33, 0.9983], ["Ga", 0.3271, 0.6691, 0.0005], ["Ga", 0.3353, 0.1703, 0.9973], ["Ga", 0.495, 0.5032, 0.002], ["Ga", 0.6612, 0.834, 0.9995], ["Ga", 0.4973, 0.0017, 0.0009], ["Ga", 0.6679, 0.3325, 0.0068], ["Ga", 0.8298, 0.6679, 0.9973], ["Ga", 0.8255, 0.1748, 0.0002], ["N", 0.1641, 0.6729, 0.0145], ["N", 0.3294, 0.003, 0.0133], ["N", 0.1628, 0.163, 0.0122], ["N", 0.3242, 0.4986, 0.0143], ["N", 0.4969, 0.8344, 0.0146], ["N", 0.4994, 0.3352, 0.0138], ["N", 0.6655, 0.6689, 0.0141], ["N", 0.8272, 0.005, 0.0129], ["N", 0.6594, 0.1645, 0.0173], ["N", 0.8309, 0.5033, 0.0142], ["N", 0.9949, 0.832, 0.0137], ["N", 0.9986, 0.3372, 0.0139], ["Ga", 0.1668, 0.6684, 0.0572], ["Ga", 0.3321, 0.0001, 0.0565], ["Ga", 0.166, 0.1659, 0.0562], ["Ga", 0.3308, 0.4997, 0.0573], ["Ga", 0.4999, 0.8334, 0.0574], ["Ga", 0.4982, 0.3328, 0.0579], ["Ga", 0.6677, 0.6676, 0.0571], ["Ga", 0.8326, 0.0007, 0.0567], ["Ga", 0.6658, 0.1649, 0.0593], ["Ga", 0.8349, 0.5026, 0.0578], ["Ga", 0.9999, 0.8331, 0.0566], ["Ga", 0.0006, 0.3342, 0.057], ["N", 0.0, 0.5, 0.0716], ["N", 0.1667, 0.8333, 0.0716], ["N", 0.0, 0.0, 0.0716], ["N", 0.1667, 0.3333, 0.0716], ["N", 0.3333, 0.6667, 0.0716], ["N", 0.3333, 0.1667, 0.0716], ["N", 0.5, 0.5, 0.0716], ["N", 0.6667, 0.8333, 0.0716], ["N", 0.5, 0.0, 0.0716], ["N", 0.6667, 0.3333, 0.0716], ["N", 0.8333, 0.6667, 0.0716], ["N", 0.8333, 0.1667, 0.0716], ["Ga", 0.0, 0.5, 0.115], ["Ga", 0.1667, 0.8333, 0.115], ["Ga", 0.0, 0.0, 0.115], ["Ga", 0.1667, 0.3333, 0.115], ["Ga", 0.3333, 0.6667, 0.115], ["Ga", 0.3333, 0.1667, 0.115], ["Ga", 0.5, 0.5, 0.115], ["Ga", 0.6667, 0.8333, 0.115], ["Ga", 0.5, 0.0, 0.115], ["Ga", 0.6667, 0.3333, 0.115], ["Ga", 0.8333, 0.6667, 0.115], ["Ga", 0.8333, 0.1667, 0.115], ["N", 0.1667, 0.6667, 0.1291], ["N", 0.3333, 1.0, 0.1291], ["N", 0.1667, 0.1667, 0.1291], ["N", 0.3333, 0.5, 0.1291], ["N", 0.5, 0.8333, 0.1291], ["N", 0.5, 0.3333, 0.1291], ["N", 0.6667, 0.6667, 0.1291], ["N", 0.8333, 1.0, 0.1291], ["N", 0.6667, 0.1667, 0.1291], ["N", 0.8333, 0.5, 0.1291], ["N", 0.0, 0.8333, 0.1291], ["N", 1.0, 0.3333, 0.1291], ["Ga", 0.1667, 0.6667, 0.1724], ["Ga", 0.3333, 1.0, 0.1724], ["Ga", 0.1667, 0.1667, 0.1724], ["Ga", 0.3333, 0.5, 0.1724], ["Ga", 0.5, 0.8333, 0.1724], ["Ga", 0.5, 0.3333, 0.1724], ["Ga", 0.6667, 0.6667, 0.1724], ["Ga", 0.8333, 1.0, 0.1724], ["Ga", 0.6667, 0.1667, 0.1724], ["Ga", 0.8333, 0.5, 0.1724], ["Ga", 0.0, 0.8333, 0.1724], ["Ga", 1.0, 0.3333, 0.1724], ["N", 0.0, 0.5, 0.1866], ["N", 0.1667, 0.8333, 0.1866], ["N", 0.0, 0.0, 0.1866], ["N", 0.1667, 0.3333, 0.1866], ["N", 0.3333, 0.6667, 0.1866], ["N", 0.3333, 0.1667, 0.1866], ["N", 0.5, 0.5, 0.1866], ["N", 0.6667, 0.8333, 0.1866], ["N", 0.5, 0.0, 0.1866], ["N", 0.6667, 0.3333, 0.1866], ["N", 0.8333, 0.6667, 0.1866], ["N", 0.8333, 0.1667, 0.1866], ["Ga", 0.0, 0.5, 0.2299], ["Ga", 0.1667, 0.8333, 0.2299], ["Ga", 0.0, 0.0, 0.2299], ["Ga", 0.1667, 0.3333, 0.2299], ["Ga", 0.3333, 0.6667, 0.2299], ["Ga", 0.3333, 0.1667, 0.2299], ["Ga", 0.5, 0.5, 0.2299], ["Ga", 0.6667, 0.8333, 0.2299], ["Ga", 0.5, 0.0, 0.2299], ["Ga", 0.6667, 0.3333, 0.2299], ["Ga", 0.8333, 0.6667, 0.2299], ["Ga", 0.8333, 0.1667, 0.2299], ["N", 0.1667, 0.6667, 0.2441], ["N", 0.3333, 1.0, 0.2441], ["N", 0.1667, 0.1667, 0.2441], ["N", 0.3333, 0.5, 0.2441], ["N", 0.5, 0.8333, 0.2441], ["N", 0.5, 0.3333, 0.2441], ["N", 0.6667, 0.6667, 0.2441], ["N", 0.8333, 1.0, 0.2441], ["N", 0.6667, 0.1667, 0.2441], ["N", 0.8333, 0.5, 0.2441], ["N", 0.0, 0.8333, 0.2441], ["N", 1.0, 0.3333, 0.2441], ["H", 0.3333, 1.0, 0.2667], ["H", 0.1667, 0.1667, 0.2667], ["H", 0.3333, 0.5, 0.2667], ["H", 0.5, 0.8333, 0.2667], ["H", 0.6667, 0.6667, 0.2667], ["H", 0.6667, 0.1667, 0.2667], ["H", 0.8333, 0.5, 0.2667], ["H", 0.0, 0.8333, 0.2667], ["H", 1.0, 0.3333, 0.2667], ["O", 0.5, 0.3027, 0.7109], ["Y", 0.567, 0.7324, 0.8129], ["Sc", 0.1399, 0.9771, 0.7512], ["O", 0.7864, 0.9408, 0.9017], ["Y", 0.1431, 0.1219, 0.9373], ["O", 0.3537, 0.2119, 0.7724], ["O", 0.6817, 0.4438, 0.7685], ["Sc", 0.7669, 0.6214, 0.8596], ["O", 0.8854, 0.5183, 0.7184], ["O", 0.3461, 0.1776, 0.8496], ["Y", 0.6172, 0.9482, 0.8765], ["O", 0.3295, 0.4544, 0.7177], ["O", 0.1159, 0.4332, 0.843], ["O", 0.2333, 0.349, 0.6594], ["Sc", 0.3536, 0.8597, 0.7986], ["O", 0.1758, 0.6547, 0.7136], ["O", 0.5825, 0.2643, 0.8121], ["O", 0.3526, 0.6952, 0.7837], ["O", 0.1243, 0.2931, 0.9576], ["Sc", 0.0482, 0.5144, 0.7465], ["Sc", 0.0101, 0.6624, 0.6874], ["O", 0.5074, 0.8377, 0.7166], ["O", 0.0396, 0.5046, 0.8985], ["O", 0.2304, 0.3035, 0.8133], ["Sc", 0.6285, 0.987, 0.7476], ["O", 0.3401, 0.9937, 0.709], ["Sc", 0.025, 0.7731, 0.8047], ["O", 0.835, 0.6702, 0.9568], ["O", 0.4996, 0.0319, 0.9003], ["Sc", 0.6816, 0.9969, 0.6848], ["O", 0.8927, 0.7559, 0.8947], ["Y", 0.2298, 0.299, 0.7554], ["O", 0.0241, 0.8978, 0.8385], ["O", 0.7027, 0.6728, 0.7255], ["Sc", 0.5084, 0.1577, 0.6856], ["O", 0.5983, 0.3185, 0.9148], ["Sc", 0.4886, 0.5809, 0.8761], ["O", 0.3482, 0.2026, 0.9562], ["O", 0.7874, 0.0741, 0.7806], ["Y", 0.2199, 0.6416, 0.8696], ["O", 0.3444, 0.1599, 0.6612], ["O", 0.3392, 0.3901, 0.8982], ["O", 0.787, 0.4466, 0.8568], ["Sc", 0.8369, 0.329, 0.6918], ["O", 0.9613, 0.9673, 0.9582], ["Sc", 0.787, 0.4485, 0.8069], ["O", 0.3845, 0.6126, 0.843], ["Y", 0.8992, 0.3279, 0.8637], ["O", 0.8217, 0.6419, 0.818], ["Y", 0.3528, 0.8678, 0.9324], ["Y", 0.9843, 0.3553, 0.9365], ["Sc", 0.4305, 0.3297, 0.8103], ["O", 0.0019, 0.3593, 0.7164], ["O", 0.9388, 0.8223, 0.7681], ["O", 0.998, 0.4907, 0.6629], ["Y", 0.2072, 0.9517, 0.8634], ["O", 0.9648, 0.5836, 0.7784], ["O", 0.3296, 0.6701, 0.6621], ["Sc", 0.6447, 0.1747, 0.9312], ["O", 0.5507, 0.4689, 0.8501], ["O", 0.0045, 0.5304, 0.9603], ["Sc", 0.8511, 0.9425, 0.7597], ["O", 0.4666, 0.4993, 0.9625], ["O", 0.7943, 0.9742, 0.7191], ["O", 0.1931, 0.8006, 0.8968], ["O", 0.1128, 0.066, 0.8903], ["O", 0.1765, 0.8248, 0.6625], ["Sc", 0.3404, 0.3054, 0.6918], ["Sc", 0.1743, 0.9926, 0.685], ["O", 0.6609, 0.1513, 0.7152], ["Y", 0.1799, 0.4794, 0.6866], ["O", 0.2003, 0.1469, 0.7162], ["O", 0.8574, 0.6679, 0.6623], ["O", 0.0131, 0.9841, 0.6616], ["Y", 0.9872, 0.2179, 0.8032], ["O", 0.6467, 0.8101, 0.9589], ["Sc", 0.6587, 0.1208, 0.8108], ["O", 0.1667, 0.8468, 0.9567], ["Sc", 0.3443, 0.8236, 0.6922], ["O", 0.9597, 0.1376, 0.8502], ["Sc", 0.4782, 0.6616, 0.9396], ["O", 0.6847, 0.8453, 0.661], ["O", 0.0492, 0.0971, 0.7685], ["Sc", 0.9119, 0.9443, 0.8696], ["O", 0.428, 0.7298, 0.8993], ["Y", 0.5391, 0.2348, 0.7535], ["O", 0.6781, 0.1488, 0.8544], ["O", 0.8279, 0.1692, 0.6635], ["Sc", 0.7942, 0.8034, 0.9313], ["Sc", 0.2599, 0.5085, 0.807], ["O", 0.6425, 0.8182, 0.7692], ["O", 0.3353, 0.6906, 0.96], ["Sc", 0.4774, 0.3897, 0.9292], ["Y", 0.8307, 0.82, 0.6898], ["O", 0.5069, 0.9871, 0.6626], ["O", 0.6021, 0.6089, 0.9127], ["O", 0.8139, 0.2225, 0.9064], ["O", 0.2057, 0.8931, 0.7797], ["Y", 0.5028, 0.6458, 0.7408], ["O", 0.5336, 0.909, 0.8264], ["O", 0.8511, 0.3055, 0.8118], ["O", 0.7961, 0.2405, 0.9648], ["O", 0.511, 0.0269, 0.961], ["Y", 0.0029, 0.675, 0.9269], ["Y", 0.5685, 0.2646, 0.866], ["O", 0.6857, 0.7678, 0.8545], ["O", 0.0281, 0.8383, 0.7124], ["O", 0.1171, 0.4077, 0.7736], ["O", 0.2076, 0.7831, 0.8335], ["Y", 0.1963, 0.2583, 0.8612], ["Sc", 0.8234, 0.6151, 0.7487], ["O", 0.4392, 0.5093, 0.7851], ["O", 0.675, 0.3126, 0.6627], ["O", 0.5174, 0.0356, 0.7744]]}, "definitions": "The barrier for holes is the channel's valence edge less the insulator's, and that for electrons is the insulator's conduction edge less the channel's. By our own rule, the glass's valence edge passes over one filled level for every 20 anions, which in oxides usually puts it 0.2 to 0.7 eV under the highest, and with nitrogen can put it further. Its conduction edge passes over up to as many empty levels that are spread over fewer than ten atoms.", "run_times": ["r²SCAN and HSE06 on the channel's crystal (4 atoms): 11 s on 16 vCPUs (Intel Xeon).", "melt, quench and vibrations of the glass with PET-MAD, 6 runs (100 atoms): 2,386 to 2,491 s each on 4 vCPUs (AMD EPYC).", "r²SCAN relaxation of the glass in the DFT code, 6 runs (100 atoms): 140 to 402 s each on 16 vCPUs (AMD EPYC, Intel Xeon).", "levels of the glass in the DFT code, once with HSE06 and twice with dielectric-dependent PBE0, 6 runs (100 atoms): 221 to 456 s each on 16 vCPUs (AMD EPYC, Intel Xeon).", "melt and quench of the insulator on the channel with PET-MAD, 10 runs (282 atoms): 940 to 3,531 s each on 16 vCPUs (AMD EPYC, Intel Xeon).", "r²SCAN relaxation of the stack in the DFT code, 10 runs (372 atoms): 369 to 1,076 s each on 16 vCPUs (AMD EPYC, Intel Xeon)."]}